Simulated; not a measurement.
{"formula": "CuAl(SO4)2Cl·14H2O", "space_group": "P-1", "property": "electric field gradients and quadrupole couplings", "method": {"name": "r²SCAN+U+rVV10 (U = 3 eV on Cu)", "program": "dft", "known_error": "In our tests on 74 crystals, none a known magnet or with a U, 83 quadrupole couplings lay typically 10% from the measured ones, but small ones can be far off, and in four salts with nearly degenerate d orbitals Fe's Mössbauer splittings were mostly 1.6 to 3 times too large."}, "notes": ["The gradients are for atoms at rest. Vzz is the tensor's principal value of largest size. A coupling is the size of eQVzz/h, for the isotope's tabulated quadrupole moment Q (Stone, IAEA, INDC(NDS)-0833, 2021). A site's number counts its element's sites in the structure's order.", "The gradients are those of the magnetic state, whose order, uneven filling of the orbitals or slight distortion can give a site a gradient or an asymmetry that the structure's symmetry forbids. Where it makes a site's atoms differ, the largest is given. An NQR line leaves out the hyperfine field of that order, which would split it.", "Our tests had no ²H. Where water or a CH₃, NH₃ or NH₄ group turns, a measured coupling is an average, and can be far smaller.", "The remaining notes are on the crystal's structure and ground state.", "In our tests on ten oxides and oxychlorides of divalent Cu, the gap in r²SCAN with a U missed measured ones by 0.4 eV on average, and was from 1.0 too narrow to 0.4 too wide.", "r²SCAN+U+rVV10 can choose the wrong magnetic order, or give one to a crystal that really has none."], "caution": "Some of these results are doubtful; see the notes after them.", "values": {"sites": {"Cu": {"Vzz_1e21_V_per_m2": -21.5, "asymmetry": 0.03, "Vzz_axis": "at 88° to its shortest bond (to O)", "isotope": "63Cu", "quadrupole_coupling_size_MHz": 115, "highest_NQR_line_MHz": 57.3}, "Al": {"Vzz_1e21_V_per_m2": -0.45, "asymmetry": 0.64, "isotope": "27Al", "quadrupole_coupling_size_MHz": 1.61, "highest_NQR_line_MHz": 0.451}, "H1": {"Vzz_1e21_V_per_m2": 3.22, "asymmetry": 0.15, "isotope": "2H", "quadrupole_coupling_size_MHz": 0.222, "highest_NQR_line_MHz": 0.175}, "H2": {"Vzz_1e21_V_per_m2": 3.46, "asymmetry": 0.1, "isotope": "2H", "quadrupole_coupling_size_MHz": 0.239, "highest_NQR_line_MHz": 0.185}, "H3": {"Vzz_1e21_V_per_m2": 3.56, "asymmetry": 0.09, "isotope": "2H", "quadrupole_coupling_size_MHz": 0.246, "highest_NQR_line_MHz": 0.19}, "H4": {"Vzz_1e21_V_per_m2": 2.99, "asymmetry": 0.15, "isotope": "2H", "quadrupole_coupling_size_MHz": 0.206, "highest_NQR_line_MHz": 0.163}, "H5": {"Vzz_1e21_V_per_m2": 3.6, "asymmetry": 0.14, "isotope": "2H", "quadrupole_coupling_size_MHz": 0.249, "highest_NQR_line_MHz": 0.195}, "H6": {"Vzz_1e21_V_per_m2": 2.98, "asymmetry": 0.16, "isotope": "2H", "quadrupole_coupling_size_MHz": 0.206, "highest_NQR_line_MHz": 0.163}, "H7": {"Vzz_1e21_V_per_m2": 2.9, "asymmetry": 0.17, "isotope": "2H", "quadrupole_coupling_size_MHz": 0.201, "highest_NQR_line_MHz": 0.159}, "H8": {"Vzz_1e21_V_per_m2": 3.06, "asymmetry": 0.17, "isotope": "2H", "quadrupole_coupling_size_MHz": 0.212, "highest_NQR_line_MHz": 0.168}, "H9": {"Vzz_1e21_V_per_m2": 2.94, "asymmetry": 0.14, "isotope": "2H", "quadrupole_coupling_size_MHz": 0.203, "highest_NQR_line_MHz": 0.16}, "H10": {"Vzz_1e21_V_per_m2": 3.49, "asymmetry": 0.14, "isotope": "2H", "quadrupole_coupling_size_MHz": 0.241, "highest_NQR_line_MHz": 0.189}, "H11": {"Vzz_1e21_V_per_m2": 3.78, "asymmetry": 0.07, "isotope": "2H", "quadrupole_coupling_size_MHz": 0.261, "highest_NQR_line_MHz": 0.201}, "H12": {"Vzz_1e21_V_per_m2": 2.87, "asymmetry": 0.13, "isotope": "2H", "quadrupole_coupling_size_MHz": 0.198, "highest_NQR_line_MHz": 0.155}, "H13": {"Vzz_1e21_V_per_m2": 2.53, "asymmetry": 0.17, "isotope": "2H", "quadrupole_coupling_size_MHz": 0.175, "highest_NQR_line_MHz": 0.139}, "H14": {"Vzz_1e21_V_per_m2": 2.94, "asymmetry": 0.17, "isotope": "2H", "quadrupole_coupling_size_MHz": 0.203, "highest_NQR_line_MHz": 0.161}, "S": {"Vzz_1e21_V_per_m2": -0.5, "asymmetry": 0.97, "isotope": "33S", "quadrupole_coupling_size_MHz": 0.835, "highest_NQR_line_MHz": 0.479}, "Cl": {"Vzz_1e21_V_per_m2": -4.52, "asymmetry": 0.79, "isotope": "35Cl", "quadrupole_coupling_size_MHz": 8.93, "highest_NQR_line_MHz": 4.91}, "O1": {"Vzz_1e21_V_per_m2": 13.7, "asymmetry": 0.2, "isotope": "17O", "quadrupole_coupling_size_MHz": 8.48, "highest_NQR_line_MHz": 2.52}, "O2": {"Vzz_1e21_V_per_m2": 13.6, "asymmetry": 0.12, "isotope": "17O", "quadrupole_coupling_size_MHz": 8.4, "highest_NQR_line_MHz": 2.51}, "O3": {"Vzz_1e21_V_per_m2": -15.2, "asymmetry": 0.51, "isotope": "17O", "quadrupole_coupling_size_MHz": 9.43, "highest_NQR_line_MHz": 2.7}, "O4": {"Vzz_1e21_V_per_m2": 13.4, "asymmetry": 0.06, "isotope": "17O", "quadrupole_coupling_size_MHz": 8.3, "highest_NQR_line_MHz": 2.49}, "O5": {"Vzz_1e21_V_per_m2": -12.3, "asymmetry": 0.89, "isotope": "17O", "quadrupole_coupling_size_MHz": 7.62, "highest_NQR_line_MHz": 2.05}, "O6": {"Vzz_1e21_V_per_m2": -13.8, "asymmetry": 0.53, "isotope": "17O", "quadrupole_coupling_size_MHz": 8.51, "highest_NQR_line_MHz": 2.43}, "O7": {"Vzz_1e21_V_per_m2": 13.8, "asymmetry": 0.21, "isotope": "17O", "quadrupole_coupling_size_MHz": 8.52, "highest_NQR_line_MHz": 2.53}, "O8": {"Vzz_1e21_V_per_m2": -15.3, "asymmetry": 0.49, "isotope": "17O", "quadrupole_coupling_size_MHz": 9.45, "highest_NQR_line_MHz": 2.72}, "O9": {"Vzz_1e21_V_per_m2": -13.3, "asymmetry": 0.51, "isotope": "17O", "quadrupole_coupling_size_MHz": 8.21, "highest_NQR_line_MHz": 2.35}, "O10": {"Vzz_1e21_V_per_m2": -13.8, "asymmetry": 0.53, "isotope": "17O", "quadrupole_coupling_size_MHz": 8.56, "highest_NQR_line_MHz": 2.45}, "O11": {"Vzz_1e21_V_per_m2": -11.6, "asymmetry": 0.94, "isotope": "17O", "quadrupole_coupling_size_MHz": 7.18, "highest_NQR_line_MHz": 1.92}}}, "structure": {"cell": {"a": 6.181, "b": 6.256, "c": 13.044, "alpha": 82.85, "beta": 87.73, "gamma": 85.51}, "sites": [["Cu", "1a", 0, 0, 0], ["Al", "1f", 0.5, 0, 0.5], ["H", "2i", 0.004, 0.3882, 0.9016], ["H", "2i", 0.0386, 0.791, 0.8135], ["H", "2i", 0.0817, 1.0369, 0.7829], ["H", "2i", 0.126, 0.1928, 0.4699], ["H", "2i", 0.2101, 0.3518, 0.9723], ["H", "2i", 0.1718, 0.1911, 0.5901], ["H", "2i", 0.2738, 0.7019, 0.5937], ["H", "2i", 0.3561, 0.9944, 0.1061], ["H", "2i", 0.3509, 0.7861, 0.3666], ["H", "2i", 0.3638, 0.7855, 0.0432], ["H", "2i", 0.3821, 0.2768, 0.1809], ["H", "2i", 0.3882, 0.8593, 0.8216], ["H", "2i", 0.421, 0.0147, 0.3067], ["H", "2i", 0.4686, 0.3761, 0.3982], ["S", "2i", 0.0706, 0.5118, 0.3062], ["Cl", "1e", 0.5, 0.5, 0], ["O", "2i", 0.0206, 0.6654, 0.6228], ["O", "2i", 0.0759, 0.2896, 0.6968], ["O", "2i", 0.0694, 0.2984, 0.9615], ["O", "2i", 0.098, 0.4441, 0.201], ["O", "2i", 0.1182, 0.9093, 0.8321], ["O", "2i", 0.2167, 0.1228, 0.5273], ["O", "2i", 0.2864, 0.5513, 0.3434], ["O", "2i", 0.2893, 0.9264, 0.052], ["O", "2i", 0.4, 0.9293, 0.3761], ["O", "2i", 0.4229, 0.7324, 0.5681], ["O", "2i", 0.4539, 0.1323, 0.1943]], "relaxed_in": "r²SCAN+U+rVV10 (U = 3 eV on Cu)", "starting_structure": "a measured one from the Crystallography Open Database"}, "ground_state": {"method": "r²SCAN+U+rVV10", "program": "dft", "energy_above_hull_meV_per_atom": 1, "magnetic_order": "ferromagnetic", "kind_of_order_is_decided_in_this_method": false}, "notes_on_the_results": {"notes": ["By Löwdin's projections, Cu's d orbitals hold 9.19 electrons, and dxy + dx²−y² − (dxz + dyz)/2 − dz² is −0.75, with z along the axis of Vzz. These counts move charge from anions to cations, so they compare only between sites with like neighbours, and to about 0.03 electron. A positive imbalance makes Vzz more positive, but uneven p orbitals, which aren't counted, often outweigh it.", "Where the asymmetry is near 1, Vzz's sign and axis say little.", "The remaining notes are on the crystal's structure and ground state.", "The magnetic order is undecided, since the lowest states are too close to rank with confidence.", "The gap depends on the order: in r²SCAN+U+rVV10 and on the same k-points, another state, with opposed spins and no net moment, has a gap that is 0.06 eV wider.", "The electrons with a U may settle in several states, and this is the lowest that a search found in this cell."]}, "run_times": {"this_property": ["r²SCAN+U+rVV10 single point with electric field gradients (55 atoms, 96 k-points, spin-polarised): 93 s on 16 vCPUs (AMD EPYC).", "r²SCAN+U+rVV10 single point (55 atoms, 96 k-points, spin-polarised): 2.8 min on 16 vCPUs (Intel Xeon).", "Together these used 69 vCPU-minutes."]}}